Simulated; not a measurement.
{"formula": "AuAsP2O8", "space_group": "C2/m", "property": "band gap", "method": {"name": "HSE06, without phonons or spin–orbit coupling, but for the values that name the coupling", "program": "dft", "known_error": "In our tests on 150 semiconductors to which it gave 1 to 4 eV, HSE06 missed the measured gap by 0.3 eV on average, and was up to about 1 eV too narrow in ionic ones."}, "notes": ["HSE06's band edges were sought on its k-mesh, at points where the ground state's bands lie at or near their edges, and where its own levels pointed to a narrower gap. So a place that symmetry doesn't fix is usually taken from those bands, and is only rough.", "The change that spin–orbit coupling makes to the gap is from HSE06 made self-consistent with it.", "In our tests on 16 gaps under 4 eV, HSE06 with the coupling was 0.2 eV narrower than measured on average, and it can be 1 eV narrower in an ionic crystal.", "Coordinates of k are in the reciprocal axes of the conventional cell."], "values": {"band_gap_eV": 3.02, "gap_type": "indirect", "valence_top_at": "near k = (0.1, 0.55, 0.44)", "conduction_bottom_at": "Γ", "least_direct_gap_eV": 3.19, "least_direct_gap_at": "zone-boundary point k = (1, 0, 0)", "band_gap_with_spin_orbit_eV": 2.75, "least_direct_gap_with_spin_orbit_eV": 2.87}, "structure": {"cell": {"a": 7.888, "b": 5.004, "c": 8.444, "beta": 99.98}, "sites": [["Au", "2a", 0, 0, 0], ["As", "2c", 0, 0, 0.5], ["P", "4i", 0.3206, 0, 0.3192], ["O", "4i", 0.2163, 0, 0.4584], ["O", "4i", 0.2267, 0, 0.1517], ["O", "8j", 0.0585, 0.2512, 0.6552]], "relaxed_in": "r²SCAN", "starting_structure": "a calculated one from the Alexandria database"}, "ground_state": {"method": "r²SCAN", "program": "dft", "energy_above_hull_meV_per_atom": 49, "band_gap_eV": 2.05, "band_gap_with_spin_orbit_eV": 1.76, "magnetic_order": "none"}, "run_times": {"this_property": ["HSE06 single point with band energies, 2 runs (12 atoms): 16 s (30 k-points, bands at 3 k-points) and 17 s (64 k-points, bands at 5 k-points) on 16 vCPUs (AMD EPYC).", "HSE06+SOC single point with band energies (12 atoms, 30 k-points, bands at 3 k-points): 84 s on 16 vCPUs (AMD EPYC).", "Together these used 31 vCPU-minutes."]}}